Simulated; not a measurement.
{"formula": "Rb3V2Br9", "space_group": "P6_3/mmc", "property": "lattice thermal conductivity", "of": {"temperature_K": 300}, "method": {"name": "the phonons' Boltzmann equation with three-phonon, four-phonon and isotope scattering but none by spins, and wave-like tunnelling between branches, on forces from r²SCAN+U+rVV10", "program": "The DFT code, phono3py 4.13 and FourPhonon 1.3, with our own scripts for the force constants", "known_error": "In our tests near 300 K, some in PBEsol, crystals that were too anharmonic for this method or had imaginary modes came out at 0.3 to 4 times the measured value."}, "notes": ["The crystal is taken as perfectly ordered, and any mixing of its elements on one kind of site, as in a solid solution, would usually lower the conductivity, and greatly if their masses differ widely.", "The forces are those of the ferromagnetic state that was calculated, at 0 K. Heat that the spins carry is left out, and so is their scattering of phonons. That scattering would lower the lattice's part, above all where the spins are disordered. In our test at 300 K, MnF₂, MnO and MnTe, and NiO and Fe₂O₃ with a U, came out at 0.7 to 1.4 times their measured conductivities, but Cr₂O₃ at 3.4 times.", "An element's sites are numbered in the order in which the structure lists them.", "Wavevectors q are in the reciprocal axes of the conventional cell.", "The remaining notes are on the crystal's structure and ground state.", "In our tests on five chlorides and bromides, the gap in r²SCAN with a U was up to 1.5 eV too narrow.", "r²SCAN+U+rVV10 can choose the wrong magnetic order, or give one to a crystal that really has none."], "caution": "Some of these results are doubtful; see the notes after them.", "values": {"conductivity_W_per_m_K": null}, "structure": {"cell": {"a": 7.358, "c": 18.409}, "sites": [["Rb", "2b", 0, 0, 0.25], ["Rb", "4f", "1/3", "2/3", 0.0733], ["V", "4f", "1/3", "2/3", 0.6572], ["Br", "6h", 0.5072, 0.0144, 0.25], ["Br", "12k", 0.1688, 0.3376, 0.5874]], "relaxed_in": "r²SCAN+U+rVV10 (U = 1 eV on V)", "starting_structure": "a calculated one from the Materials Project"}, "ground_state": {"method": "r²SCAN+U+rVV10", "program": "dft", "energy_above_hull_meV_per_atom": 0, "magnetic_order": "ferromagnetic", "kind_of_order_is_decided_in_this_method": false}, "notes_on_the_results": {"notes": ["Those differ slightly, which adds to the error of any difference between the runs, and can by itself fail a check.", "The conductivity isn't settled, since at 300 K the calculated widths of its phonons are on average 9.7% of their frequencies, and we trust this perturbation theory only up to 8%. The fitted force constants give no imaginary phonon.", "The solution itself came to 0.31 W/(m K), as a mean over directions. That and the figures below may be far off, and count as no values. In our tests, crystals that were too anharmonic mostly came out at 0.4 to 0.9 times their measured conductivities, but CuI at 4 times. The force constants were fitted to the forces in 46 randomly displaced supercells, with Born charges found by perturbation theory with PBEsol+U, on the crystal as relaxed in that, with a U of 2.4 eV on V.", "By direction, the solution came to 0.29 W/(m K) in the plane of a and b, and 0.36 along c.", "The heat capacity is 1.30 MJ/(m³ K). In displacements as large as classical thermal motion's, the cubic forces are 25% of the harmonic ones. The strongest bonds set that figure, which says little of a loosely held atom. Over all the modes, most of which carry little heat, the phonons' widths are on average 9.7% of their frequencies. Four-phonon collisions make 22% of the scattering of those that carry the heat.", "Half of the heat is carried by phonons below 23 cm⁻¹, and nine tenths below 109, in a spectrum that reaches 295 and whose widest gap runs from 176 to 236. Half is carried by free paths of over 3.2 nm, in modes that hold 1.4% of the heat capacity. Half is carried by phonons that are faster than 1.4 km/s, and half by those that live longer than 2.3 ps. These medians follow whichever modes still carry the heat, so more scattering can raise them.", "By frequency, in steps of 25 cm⁻¹ from zero, the shares of the heat are 52, 30, 5, 2, 1, 3, 1, 0, 0 and 1%, with 5% above 250. By branch, counted from the lowest at each wavevector, the first 6 carry 13, 16, 15, 7, 11 and 2%, and the other 78 together 37%.", "These are the 8 modes with the largest shares of the heat on this mesh of 243 wavevectors, each with its number of equivalent wavevectors, its frequency, speed and lifetime, and their joint share: branch 3 at q = (1/9, 0, 0), ×6, 16 cm⁻¹, 2.7 km/s, 7.5 ps, 6.3%; branch 3 at q = (1/9, 0, 1/3), ×12, 15 cm⁻¹, 1.7 km/s, 9.2 ps, 5.6%; branch 5 at q = (1/9, 0, 1/3), ×12, 19 cm⁻¹, 2.1 km/s, 4.3 ps, 4.3%; branch 5 at q = (0, 0, 1/3), ×2, 17 cm⁻¹, 2.7 km/s, 12 ps, 4.0%; branch 2 at q = (1/9, 0, 0), ×6, 8 cm⁻¹, 1.4 km/s, 17 ps, 3.8%; branch 2 at q = (2/9, 0, 1/3), ×12, 17 cm⁻¹, 1.9 km/s, 4.9 ps, 3.0%; branch 1 at q = (1/9, 0, 1/3), ×12, 10 cm⁻¹, 1.3 km/s, 7.7 ps, 2.8%; branch 1 at q = (2/9, 1/9, 1/3), ×24, 18 cm⁻¹, 1.4 km/s, 3.4 ps, 2.1%. The modes nearest Γ also stand for the longer waves that the mesh misses, so their shares, and those of the lowest frequencies, depend on the mesh. The four-phonon rates are sampled at random, so the lifetime and share of a mode that is scattered mostly that way can be far off.", "It would be 19% higher without four-phonon scattering, the same with one isotope of each element, and the same by relaxation times, which treat every collision as resisting the flow. Tunnelling between modes gives 44% of it, or 0.14 W/(m K), which is left out of the shares of the heat above. Our own correction for the longest sound waves, which phono3py's mesh samples poorly, gives 7% of the conductivity. In grains of 100 nm, whose walls scatter every phonon, it is 0.30 W/(m K), or 97% as much. That includes 0.14 W/(m K) of tunnelling, which was calculated again with the walls' scattering added to the modes' widths. Of the heat in those grains, tunnelling aside, half is carried below 26 cm⁻¹ and nine tenths below 126, and the lowest three branches carry 42%. With tunnelling, the conductivity within such a grain is 0.28 W/(m K) along a, 0.28 along b and 0.34 along c. Tunnelling isn't calculated again for the mean values without four-phonon scattering and with one isotope of each element, but is held at 0.14 W/(m K).", "By the fitted force constants, the lowest optical mode at Γ is 16 cm⁻¹, moving the atoms mostly perpendicular to c, with 68% of its kinetic energy on Br (62% on Br2) and 28% on Rb (28% on Rb2); and the lowest mode of the waves that double the cell, at A, is 9 cm⁻¹, moving the atoms mostly perpendicular to c, with 67% of its kinetic energy on Br (48% on Br2 and 19% on Br1) and 25% on Rb (18% on Rb2). Under 40 cm⁻¹ the fit can be off by tens of cm⁻¹, and can hide a weak instability. A mode can be low because its atoms are heavy, so these shares needn't show which atom is held most loosely.", "At 300 K its phonons are strongly damped. Heat then also shifts their frequencies, which is left out, and can change the value by a third or more.", "In its harmonic spectrum, by frozen waves, a mode at Γ or on the zone's boundary is too soft, beside the calculation's noise, to be sure of its frequency or that it's real.", "The remaining notes are on the crystal's structure and ground state.", "The magnetic order is undecided, since the lowest states are too close to rank with confidence.", "The gap depends on the order: in r²SCAN+U+rVV10 and on the same k-points, another state, with opposed spins and no net moment, has a gap that is 0.22 eV wider."]}, "run_times": {"this_property": ["Drawing of randomly displaced supercells: 2 s on 4 vCPUs (Intel Xeon).", "r²SCAN+U+rVV10 single point, 45 runs (spin-polarised): from 80 s (84 atoms, 3 k-points) to 21 min (140 atoms, 3 k-points) on 16 vCPUs (AMD EPYC), summing to 6.2 h.", "r²SCAN+U+rVV10 single point, 5 runs (spin-polarised): from 26 min (84 atoms, 3 k-points) to 2.6 h (140 atoms, 3 k-points) on 32 vCPUs, summing to 6.7 h.", "r²SCAN+U+rVV10 single point, with its SCF unconverged, 4 runs (spin-polarised): from 48 min (140 atoms, 2 k-points) to 1.8 h (140 atoms, 3 k-points) on 16 vCPUs (AMD EPYC), summing to 5.0 h.", "PBEsol+U single point, 2 runs (28 atoms, 18 k-points, spin-polarised): 31 to 34 s each on 4 vCPUs (AMD EPYC).", "PBEsol+U single point, 2 runs (28 atoms, spin-polarised): 18 s (50 k-points) and 19 s (72 k-points) on 16 vCPUs (AMD EPYC).", "PBEsol+U search for the lowest filling of the orbitals (28 atoms, 4 k-points, spin-polarised, light settings): 71 s on 4 vCPUs (AMD EPYC).", "PBEsol+U relaxation (28 atoms, 32 k-points, spin-polarised, 6 steps): 25 s on 16 vCPUs (AMD EPYC).", "PBEsol+U single point with band energies, 2 runs (28 atoms, 50 k-points, spin-polarised): 31 s (bands at 18 k-points) and 34 s (bands at 39 k-points) on 16 vCPUs (AMD EPYC).", "PBEsol+U DFPT permittivity and Born charges with their ground state (28 atoms, 50 k-points, 72-point k-mesh for the field's response in a reduced basis, spin-polarised): 9.2 min on 16 vCPUs (AMD EPYC).", "phono3py and FourPhonon, phonon Boltzmann transport with three-phonon scattering and randomly sampled four-phonon processes, after a fit of force constants to given forces (28 atoms, 243 three-phonon q-points): 4.1 min on 16 vCPUs (AMD EPYC).", "Together these used 399 vCPU-hours."]}}